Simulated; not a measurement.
{"formula": "AgMg(SeO3)2", "space_group": "C2/m", "property": "magnetic ordering temperature, exchange couplings and magnons", "method": {"name": "r²SCAN fit to collinear orders' energies, with a classical Monte Carlo", "program": "The DFT code and UppASD 6.0.2", "known_error": "Our tests had too few crystals with such spins to give its error."}, "notes": ["The couplings are from the energies of collinear orders, with the relaxed crystal held. 20 runs were made, in cells of up to 40 atoms. The k-meshes have 36 to 72 points.", "The magnons are from linear spin-wave theory without anisotropy.", "The Curie–Weiss temperature is much rougher than an ordering temperature, and can have the wrong sign where couplings compete.", "A coupling's neighbours are the number of such pairs that an atom of its first site has, on average.", "With the same couplings, quantum spins S would have mean-field and Curie–Weiss temperatures (S + 1)/S times as large as these classical ones.", "The remaining notes are on the crystal's structure and ground state.", "r²SCAN can choose the wrong magnetic order, or give one to a crystal that really has none."], "caution": "Some of these results are doubtful; see the notes after them.", "structure": {"cell": {"a": 8.291, "b": 5.443, "c": 6.5, "beta": 94.23}, "sites": [["Ag", "2a", 0, 0, 0], ["Mg", "2c", 0, 0, 0.5], ["Se", "4i", 0.3502, 0, 0.7728], ["O", "4i", 0.2437, 0, 0.5504], ["O", "8j", 0.0161, 0.2568, 0.2512]], "relaxed_in": "r²SCAN", "starting_structure": "a calculated one from the Open Quantum Materials Database"}, "values": {"neel_temperature_K": 47, "mean_field_temperature_K": 170, "curie_weiss_temperature_K": -173, "model_keeps_the_order": true, "magnon_bandwidth_meV": 88, "fastest_magnon_speed_km_per_s": 69, "slowest_magnon_speed_km_per_s": 2.4, "mean_spins_with_what_they_induce_μB": {"Ag": 1.0}, "chief_couplings": [{"pair": "Ag–Ag", "distance_Å": 4.96, "neighbours": 4, "spins": "half opposed", "J_meV": -0.1}, {"pair": "Ag–Ag", "distance_Å": 5.44, "neighbours": 2, "spins": "opposed", "J_meV": -19.8}, {"pair": "Ag–Ag", "distance_Å": 6.5, "neighbours": 2, "spins": "opposed", "J_meV": -2.3}, {"pair": "Ag–Ag", "distance_Å": 7.93, "neighbours": 4, "spins": "half opposed", "J_meV": 0.04}, {"pair": "Ag–Ag", "distance_Å": 8.29, "neighbours": 2, "spins": "opposed", "J_meV": -0.01}, {"pair": "Ag–Ag", "distance_Å": 8.48, "neighbours": 4, "spins": "parallel", "J_meV": -0.09}]}, "ground_state": {"method": "r²SCAN", "program": "dft", "energy_above_hull_meV_per_atom": 83, "magnetic_order": "antiferromagnetic"}, "notes_on_the_results": {"notes": ["They are fitted to E = −Σ J e·e over pairs of unit vectors, so a positive J favours parallel spins. There are 7 couplings, out to 8.5 Å, which take in those of longer bonds. Of the couplings, 1 is too small to tell from none, and taken as none. The fit misses the energies by 0.01 meV per spin, where those energies span 44 meV per spin. Divalent silver is like divalent copper, for which KCuF₃ came out over four times too warm, and it has hardly been tested here.", "All of one atom's couplings add up to: Ag +43.8 meV. In such a sum each counts as positive where it favours this order. In the model, parallel spins lie 44 meV per spin above this order, with the structure held.", "In the model this order is stable against every small turn, so no spiral, canting or other order lies lower.", "In one direction its order has next to no stiffness, since its layers or chains are hardly coupled or since couplings cancel, and a lone layer or chain of such spins never quite orders. So the Monte Carlo's figure is only an estimate: the temperature at which the order spreads across the finite sample that was simulated, or across one of its layers. Whether and where the real crystal orders would depend on its anisotropy and on quantum fluctuations, which are left out.", "The remaining notes are on the crystal's structure and ground state.", "Without a U, the gap in r²SCAN of a compound with moments on an open d shell can be several times too narrow."]}, "run_times": {"this_property": ["r²SCAN single point, 20 runs (spin-polarised): from 8 s (20 atoms, 72 k-points) to 25 s (40 atoms, 36 k-points) on 16 vCPUs (AMD EPYC), summing to 5.2 min.", "UppASD, classical Heisenberg Monte Carlo temperature scan with the model's ground state and spin waves (2 spins and 18 couplings per cell, supercells of some thousands of spins): 19 s on 16 vCPUs (Intel Xeon).", "Together these used 88 vCPU-minutes."]}}